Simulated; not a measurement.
{"formula": "La5Sn2P2", "space_group": "Cmce", "property": "electric field gradients and quadrupole couplings", "method": {"name": "r²SCAN+rVV10", "program": "dft", "known_error": "In our tests on 74 crystals, 83 quadrupole couplings of various elements lay typically 10% from the measured ones, and within 25% four times in five, though small ones can be far off."}, "notes": ["The gradients are for atoms at rest. Vzz is the tensor's principal value of largest size. A coupling is the size of eQVzz/h, for the isotope's tabulated quadrupole moment Q (Stone, IAEA, INDC(NDS)-0833, 2021). A site's number counts its element's sites in the structure's order.", "Spin–orbit coupling is left out, which can move the gradients at and beside Sn. In our tests it moved some heavy elements' by next to nothing, and Bi's in Bi₂Se₃ by over half."], "caution": "Some of these results are doubtful; see the notes after them.", "structure": {"cell": {"a": 15.366, "b": 8.185, "c": 8.363}, "sites": [["La", "4a", 0, 0, 0], ["La", "16g", 0.1498, 0.1756, 0.3372], ["Sn", "8f", 0, 0.125, 0.627], ["P", "8d", 0.1976, 0, 0]], "relaxed_in": "r²SCAN+rVV10", "starting_structure": "a guess, made by putting other elements into a known structure and scaling its cell"}, "values": {"sites": {"La1": {"Vzz_1e21_V_per_m2": 1.56, "asymmetry": 0.95, "Vzz_axis": "at 90° to its shortest bond (to P)", "isotope": "139La", "quadrupole_coupling_size_MHz": 7.77, "highest_NQR_line_MHz": 1.5}, "La2": {"Vzz_1e21_V_per_m2": 15.0, "asymmetry": 0.12, "Vzz_axis": "at 75° to its shortest bond (to P)", "isotope": "139La", "quadrupole_coupling_size_MHz": 74.8, "highest_NQR_line_MHz": 16.0}, "Sn": {"Vzz_1e21_V_per_m2": 14.8, "asymmetry": 0.32}, "P": {"Vzz_1e21_V_per_m2": -2.09, "asymmetry": 0.75}}}, "ground_state": {"method": "r²SCAN+rVV10", "program": "dft", "energy_above_hull_meV_per_atom": 75, "magnetic_order": "none"}, "notes_on_the_results": {"notes": ["At Sn and P, a coarser mesh of k-points may change the gradient by up to a quarter, or by 0.04 × 10²¹ V/m² where it is small.", "Where the asymmetry is near 1, Vzz's sign and axis say little."]}, "run_times": {"this_property": ["r²SCAN+rVV10 single point with electric field gradients, 2 runs (18 atoms): 10 s (180 k-points) and 31 s (448 k-points) on 16 vCPUs."]}}